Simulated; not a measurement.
{"formula": "EuRuGa", "space_group": "P4/nmm", "property": "electric field gradients and quadrupole couplings", "method": {"name": "r²SCAN", "program": "dft", "known_error": "In our tests on 74 crystals, none a known magnet or with a U, 83 quadrupole couplings lay typically 10% from the measured ones, but small ones can be far off, and in four salts with nearly degenerate d orbitals Fe's Mössbauer splittings were mostly 1.6 to 3 times too large."}, "notes": ["The gradients are for atoms at rest. Vzz is the tensor's principal value of largest size. A coupling is the size of eQVzz/h, for the isotope's tabulated quadrupole moment Q (Stone, IAEA, INDC(NDS)-0833, 2021).", "Spin–orbit coupling is left out, which can move the gradients at and beside Eu. In our tests it moved some heavy elements' by next to nothing, and Bi's in Bi₂Se₃ by over half.", "We haven't compared a gradient at Eu with measurement, so the known error doesn't cover it.", "The gradients are those of the magnetic state, whose order, uneven filling of the orbitals or slight distortion can give a site a gradient or an asymmetry that the structure's symmetry forbids. Where it makes a site's atoms differ, the largest is given. An NQR line leaves out the hyperfine field of that order, which would split it.", "The remaining notes are on the crystal's structure and ground state.", "r²SCAN puts Eu's filled 4f levels too high, which narrows the gap of a compound of divalent Eu or closes it, and its volume can be 5% too small.", "r²SCAN can choose the wrong magnetic order in a metal."], "caution": "Some of these results are doubtful; see the notes after them.", "structure": {"origin_choice": 2, "cell": {"a": 4.506, "c": 6.523}, "sites": [["Eu", "2c", 0.25, 0.25, 0.3109], ["Ru", "2a", 0.75, 0.25, 0], ["Ga", "2c", 0.25, 0.25, 0.8323]], "relaxed_in": "r²SCAN", "starting_structure": "a guess, made by putting other elements into another crystal's structure, and relaxing or resizing it with learned potentials"}, "values": {"sites": {"Eu": {"Vzz_1e21_V_per_m2": -0.54, "asymmetry": 0.0, "isotope": "151Eu", "quadrupole_coupling_size_MHz": 11.8, "highest_NQR_line_MHz": 3.54}, "Ru": {"Vzz_1e21_V_per_m2": 8.68, "asymmetry": 0.0, "isotope": "101Ru", "quadrupole_coupling_size_MHz": 96.6, "highest_NQR_line_MHz": 29.0}, "Ga": {"Vzz_1e21_V_per_m2": 6.36, "asymmetry": 0.0, "Vzz_axis": "along c", "isotope": "69Ga", "quadrupole_coupling_size_MHz": 26.3, "highest_NQR_line_MHz": 13.1}}}, "ground_state": {"method": "r²SCAN", "program": "dft", "energy_above_hull_meV_per_atom": 0, "magnetic_order": "ferromagnetic", "kind_of_order_is_decided_in_this_method": false}, "notes_on_the_results": {"notes": ["By Löwdin's projections, Ga's p orbital along the axis of Vzz holds 0.72 electrons, and the two across it 0.74 each on average. These counts move charge from anions to cations, so they compare only between sites with like neighbours, and to about 0.03 electron. In our tests an imbalance of under 0.2 electron followed the gradient poorly.", "At Eu and Ru, a coarser mesh of k-points may change the gradient by up to a quarter, or by 0.04 × 10²¹ V/m² where it is small.", "The remaining notes are on the crystal's structure and ground state.", "The magnetic order is undecided, since the lowest states are too close to rank with confidence."]}, "run_times": {"this_property": ["r²SCAN single point with electric field gradients, 2 runs (6 atoms, spin-polarised): 56 s (1,372 k-points) and 70 s (2,916 k-points) on 16 vCPUs (Intel Xeon).", "r²SCAN single point (6 atoms, 648 k-points, spin-polarised): 82 s on 4 vCPUs (Intel Xeon).", "Together these used 39 vCPU-minutes."]}}